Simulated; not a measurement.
{"formula": "Sr3BiN", "space_group": "Pm-3m", "property": "point defect", "of": {"defect": "N vacancy"}, "method": {"name": "DD-RSH-CAM supercell at one k-point, with the atoms held where r²SCAN+rVV10 left them after a search in PBEsol, and corrected for its size", "program": "VASP 6.6.1, with our DFT code for the band gap and the permittivities, and pydefect 0.10.1 for the correction", "known_error": "Seven anion vacancies' levels were 0.2 eV from measured ones on average."}, "notes": ["Charges from +3 to +1 were calculated, in a supercell of 50 atoms whose images lie 11.6 Å apart. There, at one mean-value k-point, away from Γ, VASP relaxed five defect structures with PBEsol, and then, with r²SCAN+rVV10, the best at each charge that the defect held. A relaxation stops, often at its first step in the second functional, once it is predicted to gain under 4 meV more in the first or 8 meV in the second, and that gain is counted. One that runs out of steps may have up to 50 meV left. The size correction (after Kumagai and Oba) uses a static permittivity of 28.", "The remaining notes are on the crystal's structure and ground state.", "The ground state's two gaps alone don't show whether spin–orbit coupling has inverted the bands.", "Without spin–orbit coupling, the gap in r²SCAN+rVV10 of a compound of Pb, Bi or Po can be far wider than the real one, as it is in PbTe and Bi₂Te₃.", "With spin–orbit coupling a gap in r²SCAN+rVV10 is usually too narrow, unless the bands are inverted, so it needn't be nearer the real one than the gap without."], "caution": "Some of these results are doubtful; see the notes after them.", "values": {"host_band_gap_eV": 0.96, "stable_charges": null, "transition_levels": [{"charges": "+2/+1", "above_valence_band_eV": null, "below_conduction_band_eV": null}, {"charges": "+1/0", "above_valence_band_eV": null, "below_conduction_band_eV": null}]}, "structure": {"cell": {"a": 5.199}, "sites": [["Sr", "3c", 0, 0.5, 0.5], ["Bi", "1a", 0, 0, 0], ["N", "1b", 0.5, 0.5, 0.5]], "relaxed_in": "r²SCAN+rVV10", "starting_structure": "a calculated one from the Materials Project"}, "ground_state": {"method": "r²SCAN+rVV10", "program": "our DFT code", "energy_above_hull_meV_per_atom": 0, "magnetic_order": "none"}, "notes_on_the_results": {"notes": ["VASP then ran DD-RSH-CAM on three of the defect's structures and on the perfect cell, with the atoms held. Those are the states that were stable in r²SCAN or might become so, and the hybrid hasn't tested any other charge. The valence-band top is the perfect cell's highest level, moved by r²SCAN's step from its k-point to the true top, and the gap of 1.0 eV is DD-RSH-CAM's by our DFT code. These values leave out spin–orbit coupling, which narrows the ground state's gap by 0.21 eV. DD-RSH-CAM's share of exact exchange falls from 100% at short range to 11% at long range, which is the inverse of the crystal's electronic permittivity, and is half way between at 0.4 Å.", "As the Fermi level rises through the gap, the defect's charge seems to go from +2 to +1, then 0. (+2/+1) isn't settled: at a charge of +1, a further electron may well be held like the one before it, but this method can't show by how much. (+1/0) isn't settled: at a charge of +1, a further electron may well be held like the one before it, but this method can't show by how much. It isn't known whether the defect can turn negative.", "Counting from the valence-band top, the study from r²SCAN+rVV10's energies, in HSE06's gap of 0.9 eV, has (+2/+1) not settled; (+1/0) not settled. Not all of that study's levels are settled.", "At a charge of +2, with one unpaired electron, its 6 nearest Sr (at first 2.60 Å away) move about 0.15 Å outwards.", "These further numbers aren't settled. By DD-RSH-CAM's own states, at +3, +2 and +1, (+2/+1) lies 0.00 eV inside the conduction band.", "The remaining notes are on the crystal's structure and ground state.", "Learned potentials relaxed some other structures of this formula and put them higher, and DFT didn't calculate them, so one may still be lower."]}, "run_times": {"this_property": ["Our DFT code, r²SCAN DFPT permittivity and Born charges with their ground state (5 atoms, 256 k-points, 2,048-point k-mesh for the density and further k-points of its own for the field's response): 40 s on 4 vCPUs (AMD EPYC).", "Our DFT code, RPA@r²SCAN dielectric matrix at one q-point with its ground state (5 atoms, 4 k-points, 1,261 empty bands, 150 eV screening cutoff): 11 s on 16 vCPUs (AMD EPYC).", "Our DFT code, DD-RSH-CAM single point (5 atoms, 108 k-points): 19 s on 16 vCPUs (AMD EPYC).", "Our DFT code, r²SCAN single point, 2 runs (5 atoms): 5 s (54 k-points) and 6 s (256 k-points) on 4 vCPUs (AMD EPYC).", "Our DFT code, r²SCAN single point with band energies, 3 runs (5 atoms): from 5 s (256 k-points, bands at 2 k-points) to 10 s (256 k-points, bands at 44 k-points) on 4 vCPUs (AMD EPYC), summing to 21 s.", "Our DFT code, HSE06 single point (5 atoms, 108 k-points): 14 s on 16 vCPUs (AMD EPYC).", "Our DFT code, r²SCAN DFPT Γ-point phonons, permittivity and Born charges with their ground state (5 atoms, 256 k-points, 2,048-point k-mesh for the density and further k-points of its own for the field's response): 26 s on 16 vCPUs (AMD EPYC).", "pydefect, finite-size charge corrections, 11 runs: 2 to 3 s each on 4 vCPUs, summing to 26 s.", "Its runs, timed or not, include those on the perfect crystal, and the semilocal search for the defect's structures."]}}